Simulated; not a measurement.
{"what": "The passage of one Ga atom through monolayer h-BN with a four-atom hole (one N and its three neighbours).", "series": ["Metals through monolayer h-BN with a four-atom hole (one N and its three neighbours) (the metal changes)", "Ga through openings in monolayer h-BN (the opening changes)"], "method": "Plane-wave PAW DFT in our DFT code, with a smooth cutoff about 510 eV, Gaussian smearing of 0.01 eV, a dipole correction and a search for lower electronic states at each minimum and top. Structures, and every value that names no other method, are from r²SCAN+rVV10 on Γ alone, at its own lattice constant. The values of HSE06+rVV10, rev-vdW-DF2, RPBE are single points at those structures, and not their own minima or saddles. HSE06's rVV10 has our DFT code's own fitted damping. RPBE has no dispersion. The periodic cell is neutral, with one guest, and the sheet free-standing, with no substrate, metal film or field. Energies are static, with no zero-point or thermal terms, and with collinear spin and no spin–orbit coupling.", "search": "The learned potential PET-MAD-S 1.6 proposed the structures: it dropped the atom on up to ten spots of each face (or of one, where they're alike) and put it at 16 random places in the sheet, all within 3.1 Å of the defect's middle, and relaxed 1 way through, of which 1 had its minima relaxed in DFT. The minima and tops given here were then relaxed in r²SCAN+rVV10, with every atom free and the cell fixed, the tops by a climbing elastic band. The atom was also dropped into the widest channel in r²SCAN+rVV10 itself. The path is the lowest over all those hops, which may be joined through copies by symmetry. Hops that looked far lower than the highest weren't climbed. No path was tried on which the atom stays behind in place of one of the sheet's, so a lower route may exist.", "lab_check": "The barriers are unchecked, as we found no measured one for a metal's passage through a known opening. Against related measurements, mostly on supported sheets or bulk crystals, r²SCAN+rVV10 missed two of our marks. Taking a top under the free atom's energy plus 0.3 eV as passable, it gave 4 of 5 reported outcomes (3 of them inferred with DFT's help), but not the only one that was blocked, Au at bilayer silica. For K on graphene it gave a binding 46% (0.46 eV) stronger, and a height just over 7% lower, than those on graphite, against marks of 25% and 7%. It met our marks on 6 bond lengths in graphene's holes (1.2% off on average; 4 are EXAFS fits of N-doped carbon powders) and on adatoms' sites and magnetism (5 of 6 right, but not Co's site).", "known_errors": "The search can miss a lower path or minimum. A second one, with other random starts and twice the effort, moved 5 of 58 random cases' barriers by over 0.1 eV: one down by 0.4 eV (53%), and four up by 8 to 14%. Another learned potential led DFT to a barrier over 0.1 eV lower in 2 of 27 (by 4 to 5%), and to such a deeper minimum in 1 of 28 (by 7% of its binding). Cells about twice as large moved 10 barriers by 0.05 eV on average (1.5% of their mean, but 45% of the smallest), and their binding energies by up to 7%, though the cases that depend most on the k-mesh weren't among them. In 4 cases VASP, on the same structures, differed by up to 0.02 eV in the barrier (at most 8%) and up to 0.13 eV in the binding energy (29% of that one).", "definitions": "A minimum counts if the guest has pulled none of the sheet's atoms from its place and lies within 3.9 Å of the defect's axis, or else only where no other was found. A landing is the lowest such one that an atom dropped from that side relaxed into, which can lie within the sheet, or at which the proposed paths stopped at over 0.5 Å from the middle on that side, if the way from there has the same top. A barrier is the path's top over that landing, so it leaves out the energy to get away again afterwards. The binding energy is the free atom's and the empty sheet's, less that of the deepest minimum that counts, which needn't lie on the path. A height is over the sheet's middle plane, as that lies about the atom. The solid metal is α-Ga.", "empty_sheet": {"cell": "B33N35", "unstrained_lattice_constant_A": 2.499, "faces_are_alike": true, "widest_straight_channel_radius_to_the_nuclei_A": 2.3, "buckling_A": 0.0, "cell_moment_muB": {"r²SCAN+rVV10": 0.0, "HSE06+rVV10": 0.0, "rev-vdW-DF2": 0.0, "RPBE": 0.0}, "highest_filled_and_lowest_empty_level_from_the_upper_vacuum_eV": {"r²SCAN+rVV10": [-5.93, -3.62], "HSE06+rVV10": [-6.51, -3.04]}, "about": "This is the lowest form that was found from starts near the plain cut. One whose atoms have hopped to other sites could be lower.", "largest_move_as_the_opening_relaxed_A": 0.48}, "free_atom_moment_muB": {"r²SCAN+rVV10": 1.0, "HSE06+rVV10": 1.0, "rev-vdW-DF2": 1.0, "RPBE": 1.0}, "outcome": "From above the atom relaxes as far as it does from below, so no barrier was found on the way in. What holds it back is the depth of its minimum. In r²SCAN+rVV10 the opening holds the atom 6.5 eV more tightly than the perfect sheet does, so getting away costs more than passing.", "energies": {"barrier_from_above_eV": {"r²SCAN+rVV10": 0.0}, "binding_energy_eV": {"r²SCAN+rVV10": 6.79, "HSE06+rVV10": 6.74, "rev-vdW-DF2": 5.26, "RPBE": 4.56}, "deepest_minimum_over_the_solid_metal_eV": {"r²SCAN+rVV10": -3.75}, "deepest_minimum_over_an_adatom_on_the_perfect_sheet_eV": {"r²SCAN+rVV10": -6.46, "HSE06+rVV10": -6.43, "rev-vdW-DF2": -4.95, "RPBE": -4.63}}, "agreement": {"binding_energy": "The 4 functionals span 2.23 eV (33% of r²SCAN+rVV10's value), and agree on the sign."}, "landing_from_above": {"height_A": -0.01, "nearest_neighbours_A": {"N": [1.81, 1.92]}, "guest_hirshfeld_moment_muB": 0.0, "guest_bader_charge_e": 1.57, "largest_move_of_a_sheet_atom_A": 1.06, "cell_moment_muB": {"r²SCAN+rVV10": 1.0, "HSE06+rVV10": 1.0, "rev-vdW-DF2": 1.0, "RPBE": 1.0}, "highest_filled_and_lowest_empty_level_from_the_upper_vacuum_eV": {"r²SCAN+rVV10": [-6.05, -4.9], "HSE06+rVV10": [-6.6, -4.57]}}, "structures": {"about": "Cartesian positions in Å, from r²SCAN+rVV10, of the guest and of 24 of the sheet's atoms about its way.", "cell": [[14.996, 0.0, 0.0], [-7.498, 12.987, 0.0], [0.0, 0.0, 14.0]], "empty": ["B -2.51 2.80 0.00", "N -1.40 1.83 0.00", "B 1.17 -3.57 0.00", "N 2.45 -4.28 0.00", "N 0.89 -2.13 0.00", "N 2.29 0.29 0.00", "B 0.00 2.41 0.00", "N 1.40 1.83 0.00", "N 0.00 4.07 0.00", "B 3.66 -3.52 0.00", "B 2.09 -1.20 0.00", "N 3.52 -2.03 0.00", "B 3.68 0.77 0.00", "N 4.93 0.02 0.00", "B 2.51 2.80 0.00", "N 3.78 2.18 0.00", "N -2.45 -4.28 0.00", "N -3.52 -2.03 0.00", "B -3.68 0.77 0.00", "N -2.29 0.29 0.00", "B -1.17 -3.57 0.00", "N 0.00 -4.37 0.00", "B -2.09 -1.20 0.00", "N -0.89 -2.12 0.00"], "landing_from_above": ["Ga 0.38 -0.99 0.18", "B -2.54 2.87 -0.05", "N -1.28 2.21 0.02", "B 1.31 -3.65 0.57", "N 2.55 -4.38 0.44", "N 1.43 -2.28 0.90", "N 2.40 -0.16 0.21", "B -0.03 2.84 -0.27", "N 1.23 2.30 -0.61", "N -0.01 4.32 -0.17", "B 3.81 -3.67 0.39", "B 2.61 -1.54 0.56", "N 3.85 -2.23 0.43", "B 3.61 0.66 0.04", "N 4.93 -0.03 0.08", "B 2.49 2.88 -0.30", "N 3.69 2.12 -0.10", "N -2.44 -4.26 -0.07", "N -3.73 -2.12 -0.26", "B -3.80 0.77 -0.27", "N -2.62 0.02 -0.53", "B -1.18 -3.50 0.05", "N 0.03 -4.28 0.29", "B -2.47 -1.38 -0.29", "N -1.20 -2.02 -0.12"]}, "run_times": ["relaxation with r²SCAN+rVV10 in our DFT code (2 atoms): 4 s on 8 vCPUs (AMD EPYC).", "starting structures, relaxed by the learned potential PET-MAD-S 1.6 (68 atoms): 63 s on 4 vCPUs (AMD EPYC).", "r²SCAN+rVV10 relaxations in our DFT code, with searches for lower electronic states, 21 runs (68 to 69 atoms): 26 to 638 s each on 16 vCPUs (AMD EPYC, AMD EPYC 9755, Intel Xeon).", "a search for resting places and paths, by the learned potential PET-MAD-S 1.6 (69 atoms): 256 s on 8 vCPUs (AMD EPYC).", "single points in our DFT code, with searches for lower electronic states, by r²SCAN+rVV10, rev-vdW-DF2, RPBE, 3 runs (1 to 69 atoms): 54 to 297 s each on 16 vCPUs (AMD EPYC).", "HSE06+rVV10 single point in our DFT code, started from r²SCAN+rVV10's, with searches for lower electronic states (69 atoms): 24 s on one H100.", "HSE06+rVV10 single point in our DFT code, started from r²SCAN+rVV10's, with searches for lower electronic states, 2 runs (1 to 68 atoms): 16 to 30 s each on one H200.", "r²SCAN+rVV10 relaxation of the solid metal in our DFT code (4 atoms): 29 s on 8 vCPUs (Intel Xeon)."]}